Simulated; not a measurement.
{"formula": "ZnBr2", "space_group": "I4_1/acd", "property": "relaxed structure and ground state", "method": {"name": "rVV10", "program": "VASP 6.6.1", "in_general": "The crystal is relaxed with density functional theory in VASP, a plane-wave PAW code, using rVV10, a nonlocal van der Waals functional, with spin. DFT starts from a learned potential's guess (PET-MAD or PET-OMat) where that lies near the starting structure, and from the starting structure too where the guess goes far. A few collinear magnetic orders are tried wherever a moment survives, and the relaxation keeps the starting symmetry unless such an order lowers it. All this is at 0 K, for perfectly ordered crystals, without zero-point energy, spin–orbit coupling or a Hubbard U. VASP gives the energies, forces and stresses, and our own optimiser moves the atoms and the cell, with the stress corrected for the finite cutoff."}, "structure": {"origin_choice": 2, "cell": {"a": 11.23, "c": 22.185}, "sites": [["Zn", "32g", 0.1198, 0.1244, 0.3127], ["Br", "16d", 0, 0.25, 0.0048], ["Br", "16e", 0.2512, 0, 0.25], ["Br", "32g", 0.0049, -0.0062, 0.8752]], "relaxed_in": "rVV10", "starting_structure": "a measured one from the Crystallography Open Database", "before_relaxation": {"space_group": "I4_1/acd", "origin_choice": 2, "cell": {"a": 11.389, "c": 21.773}, "sites": [["Zn", "32g", 0.1112, 0.1243, 0.3123], ["Br", "16d", 0, 0.25, 0.0043], ["Br", "16e", 0.2366, 0, 0.25], ["Br", "32g", 0.0135, 0.0028, 0.8754]]}}, "values": {"volume_Å3_per_atom": 29.14, "density_g_per_cm3": 4.28, "formation_energy_eV_per_atom": -0.859, "band_gap_eV": 2.62, "least_direct_gap_eV": 2.62, "magnetic_order": "none"}, "measured": ["Measured at an unlisted temperature: a = 11.389 Å and c = 21.773 Å (Zeitschrift für Kristallographie 166, 189, 1984; COD 8104393). The relaxed volume is 0.9% smaller. In the measured cell, the relaxed fractional coordinates put every atom within 0.17 Å of its measured place."], "notes_on_the_results": {"notes": ["Relaxed ZnBr₂: space group I4_1/acd, 48 atoms in the primitive cell, 29.14 Å³ per atom, 4.28 g/cm³", "Neighbours: Zn has 4 Br (3 at 2.46 and 1 at 2.47 Å) [ZnBr₄ tetrahedron, angles 105 to 112°]. Br1 has 2 Zn at 2.46 Å (105° apart). Br2 has 2 Zn at 2.46 Å (106° apart). Br3 has 2 Zn at 2.46 and 2.47 Å (105° apart). The shortest Zn–Zn distance is 3.90 Å.", "DFT ends in this structure both from the starting structure and from a learned potential's guess.", "Formation energy: −0.859 eV per atom, from hcp Zn (space group P6_3/mmc) and solid Br₂ (space group Cmce).", "Magnetism: no moments survive from a start with parallel spins.", "Band gap (rVV10): 2.62 eV, direct, at Γ."]}, "run_times": {"this_calculation": ["The learned potential PET-MAD, first guess at the structure, which DFT may not use (48 atoms): 23 s on 4 vCPUs (AMD EPYC).", "VASP, rVV10 single point, 3 runs (48 atoms): from 5.4 min to 7.8 min (both of those: 9 k-points, spin-polarised, light settings) on 32 vCPUs, summing to 19 min.", "The learned potential PET-OMat, finite-difference Hessian to precondition DFT's relaxation, 3 runs (48 atoms): 9 to 13 s each on 4 vCPUs (AMD EPYC), summing to 33 s.", "VASP, rVV10 relaxation, 3 runs (48 atoms): from 11 min (9 k-points, 3 steps) to 42 min (9 k-points, 9 steps) on 32 vCPUs, summing to 65 min.", "VASP, rVV10 single point with band energies (48 atoms, 9 k-points, bands at 23 k-points): 15 min on 32 vCPUs (Intel Xeon).", "Together these used 53 vCPU-hours."]}}